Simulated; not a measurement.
{"formula": "Ti3VN4", "space_group": "Cmmm", "property": "vacancy", "of": {"defect": "V vacancy", "charge": 0}, "method": {"name": "r²SCAN supercell, relaxed in a fixed cell", "program": "dft", "known_error": "In 25 pure metals the vacancy's energy was 0.3 eV from the measured one on average and up to 1.1 eV off; no alloy or metallic compound was checked, and of magnetic compounds only two oxides, whose O vacancies were 0.3 and 0.9 eV too high."}, "notes": ["It is in an antiferromagnetic supercell of 96 atoms that repeats every 10.3 Å.", "In the compound the chemical potential of V is at most its element's, and wherever it is lower, the vacancy costs less by as much.", "The remaining notes are on the crystal's structure and ground state.", "r²SCAN can give a metal moments that are too large, or that the real one lacks, and can choose the wrong order."], "caution": "Some of these results are doubtful; see the notes after them.", "values": {"formation_energy_with_its_atom_put_in_its_element_eV": 2.06, "the_same_with_no_atom_moved_eV": 2.72, "element_as": "bcc V (space group Im-3m)", "change_of_net_moment_muB": 1.7}, "structure": {"cell": {"a": 5.97, "b": 8.435, "c": 2.982}, "sites": [["Ti", "2a", 0, 0, 0], ["Ti", "4f", 0.25, 0.25, 0.5], ["V", "2b", 0.5, 0, 0], ["N", "4h", 0.2469, 0, 0.5], ["N", "4i", 0, 0.2493, 0]], "relaxed_in": "r²SCAN", "starting_structure": "a calculated one from the Alexandria database"}, "ground_state": {"method": "r²SCAN", "program": "dft", "energy_above_hull_meV_per_atom": 10, "magnetic_order": "antiferromagnetic"}, "notes_on_the_results": {"notes": ["Relaxing moves the nearest atoms: 6 N by 0.06 Å outwards.", "A learned potential (PET-OMat) finds the crystal itself ready to distort, which may be its own error, so DFT started from the undistorted crystal. Other minima weren't looked for, and one may be lower."]}, "run_times": {"this_property": ["The learned potential PET-OMat, relaxations of a supercell with a vacancy (95 atoms, 1 defect position): 46 s on 16 vCPUs (AMD EPYC).", "r²SCAN relaxation in a fixed cell, 2 runs (3×3×3 k-mesh, spin-polarised): 1.8 min (96 atoms, 5 steps) and 2.4 min (95 atoms, 6 steps) on 16 vCPUs (Intel Xeon).", "r²SCAN single point, 3 runs (spin-polarised): from 77 s (95 atoms, 3×3×3 k-mesh) to 12 min (95 atoms, 192 k-points) on 16 vCPUs (Intel Xeon), summing to 17 min.", "r²SCAN single point (16 atoms, 162 k-points, spin-polarised): 29 s on 4 vCPUs (Intel Xeon).", "Together these used 5.8 vCPU-hours.", "Its runs, timed or not, include those on the perfect crystal, but not any shared ones behind its element's energy."]}}